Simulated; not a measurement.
{"formula": "KUO3", "space_group": "Pm-3m", "property": "vacancy", "of": {"defect": "K vacancy", "charge": 0}, "method": {"name": "r²SCAN+U (U = 1 eV on uranium) supercell, relaxed in a fixed cell", "program": "dft"}, "notes": ["It is in an antiferromagnetic supercell of 60 atoms that repeats every 10.6 Å.", "In the compound the chemical potential of K is at most its element's, and wherever it is lower, the vacancy costs less by as much.", "Only the neutral defect was calculated, though in a crystal with a gap a charged one may cost less.", "The values leave out spin–orbit coupling.", "The remaining notes are on the crystal's structure and ground state.", "The ground state's moments on uranium are the spins alone, without the orbital moments that spin–orbit coupling brings. The real moments on uranium, and their order, may be quite different, or they may vanish.", "In our tests on UO₂, CeO₂ and CeF₃, the gap in r²SCAN+U was about 1 to 3 eV too narrow (against the measured gaps in Chen and Kaltsoyannis, J. Phys. Chem. C 126, 11426, 2022; Lukens et al., Chemical Science, 2023; and Itoh et al., Journal of Luminescence, 2009).", "With spin–orbit coupling a gap in r²SCAN+U is usually too narrow, so it needn't be nearer the real one than the gap without.", "r²SCAN+U can choose the wrong magnetic order, or give one to a crystal that really has none."], "structure": {"cell": {"a": 4.308}, "sites": [["K", "1a", 0, 0, 0], ["U", "1b", 0.5, 0.5, 0.5], ["O", "3c", 0, 0.5, 0.5]], "relaxed_in": "r²SCAN+U (U = 1 eV on uranium)", "starting_structure": "a calculated one from the Materials Project"}, "values": {"formation_energy_with_its_atom_put_in_its_element_eV": 3.25, "element_as": "bcc K (space group Im-3m)", "change_of_net_moment_muB": 1.0}, "ground_state": {"method": "r²SCAN+U", "program": "dft", "energy_above_hull_meV_per_atom": 0, "magnetic_order": "antiferromagnetic"}, "notes_on_the_results": {"notes": ["Relaxing moves the nearest atoms: 12 O by 0.08 Å outwards.", "The crystal's gap in r²SCAN+U is 2.45 eV, and the vacancy leaves 2.0 empty states in it, about 1.3 eV above the valence band, and 6.0 empty states in it, about 1.8 eV above the valence band. Further empty levels lie down to about 0.2 eV under the conduction band.", "If K's charge in the crystal is +1, as was assumed, its vacancy leaves one hole. A U can hold it on single atoms, so relaxations were started with it on chosen atoms, and with none chosen. In the lowest, it goes mainly to 1 uranium at 3.7 Å from the empty site. The moment within that atom's sphere is 0.0 μB, against 0.9 in the crystal. Of the three starts, two ended in that state. The start on 1 uranium at 7.1 Å ended with it on 1 uranium at 7.1 Å, 0.03 eV higher. No start put a hole on an anion. Other placements may be lower.", "A learned potential (PET-OMat) gave DFT its first guess, and found no other low minimum by pushing the atoms around this vacancy."]}, "run_times": {"this_property": ["The learned potential PET-OMat, relaxations of a supercell with a vacancy (59 atoms, 1 defect position): 45 s on 16 vCPUs (AMD EPYC).", "r²SCAN+U relaxation in a fixed cell, 4 runs (6 k-points, spin-polarised): from 5.4 min (59 atoms, 6 steps) to 8.2 min (60 atoms, 4 steps) on 16 vCPUs, summing to 28 min.", "r²SCAN+U single point, 2 runs (10 atoms, spin-polarised): 15 s (36 k-points) and 33 s (162 k-points) on 4 vCPUs (AMD EPYC).", "r²SCAN+U single point, 2 runs (59 atoms, 3×3×3 k-mesh, spin-polarised): 4.6 to 4.7 min each on 16 vCPUs (AMD EPYC).", "Together these used 10 vCPU-hours.", "Its runs, timed or not, include those on the perfect crystal, but not any shared ones behind its element's energy."]}}